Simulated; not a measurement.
{"formula": "KAg(SO4)2", "space_group": "P-1", "property": "electric field gradients and quadrupole couplings", "method": {"name": "r²SCAN", "program": "dft", "known_error": "In our tests on 74 crystals, 83 quadrupole couplings of various elements lay typically 10% from the measured ones, and within 25% four times in five, though small ones can be far off."}, "notes": ["The gradients are for atoms at rest. Vzz is the tensor's principal value of largest size. A coupling is the size of eQVzz/h, for the isotope's tabulated quadrupole moment Q (Stone, IAEA, INDC(NDS)-0833, 2021). A site's number counts its element's sites in the structure's order.", "The remaining notes are on the crystal's structure and ground state.", "In our tests on oxides and fluorides of Cu or Ag that is beyond divalent, the gap in r²SCAN was typically 45 to 65% narrower than HSE06's, which may itself be too wide."], "caution": "Some of these results are doubtful; see the notes after them.", "values": {"sites": {"K": {"Vzz_1e21_V_per_m2": -2.04, "asymmetry": 0.39, "Vzz_axis": "at 36° to its shortest bond (to O)", "isotope": "39K", "quadrupole_coupling_size_MHz": 2.98, "highest_NQR_line_MHz": 1.53}, "Ag": {"Vzz_1e21_V_per_m2": -8.68, "asymmetry": 0.05}, "S": {"Vzz_1e21_V_per_m2": -3.95, "asymmetry": 0.8, "isotope": "33S", "quadrupole_coupling_size_MHz": 6.63, "highest_NQR_line_MHz": 3.66}, "O1": {"Vzz_1e21_V_per_m2": 14.4, "asymmetry": 0.75, "isotope": "17O", "quadrupole_coupling_size_MHz": 8.9, "highest_NQR_line_MHz": 2.46}, "O2": {"Vzz_1e21_V_per_m2": -13.9, "asymmetry": 0.98, "isotope": "17O", "quadrupole_coupling_size_MHz": 8.6, "highest_NQR_line_MHz": 2.28}, "O3": {"Vzz_1e21_V_per_m2": 11.9, "asymmetry": 0.22, "isotope": "17O", "quadrupole_coupling_size_MHz": 7.39, "highest_NQR_line_MHz": 2.2}, "O4": {"Vzz_1e21_V_per_m2": 11.7, "asymmetry": 0.27, "isotope": "17O", "quadrupole_coupling_size_MHz": 7.24, "highest_NQR_line_MHz": 2.14}}}, "structure": {"cell": {"a": 4.413, "b": 4.926, "c": 8.602, "alpha": 76.87, "beta": 85.49, "gamma": 69.19}, "sites": [["K", "1a", 0, 0, 0], ["Ag", "1b", 0, 0, 0.5], ["S", "2i", 0.4132, 0.3587, 0.2717], ["O", "2i", 0.2138, 0.3062, 0.4192], ["O", "2i", 0.2548, 0.8878, 0.7046], ["O", "2i", 0.2864, 0.3323, 0.1277], ["O", "2i", 0.4357, 0.6467, 0.2673]], "relaxed_in": "r²SCAN", "starting_structure": "a calculated one from the Open Quantum Materials Database"}, "ground_state": {"method": "r²SCAN", "program": "dft", "energy_above_hull_meV_per_atom": 23, "magnetic_order": "none"}, "notes_on_the_results": {"notes": ["Where the asymmetry is near 1, Vzz's sign and axis say little."]}, "run_times": {"this_property": ["r²SCAN single point with electric field gradients (12 atoms, 252 k-points): 10 s on 16 vCPUs (Intel Xeon)."]}}